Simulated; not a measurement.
{"formula": "Sr3Ga4O9", "space_group": "P-1", "property": "point defect", "of": {"defect": "Si on Ga's site", "site": ["Ga", "2i", 0.2511, 0.7496, 0.4434]}, "method": {"name": "HSE06 supercell at one k-point, with the atoms relaxed from where r²SCAN left them after a search in PBEsol, and corrected for its size, with r²SCAN's changes of energy in a larger supercell of 256 atoms", "program": "VASP 6.6.1, with our DFT code for the band gap and the permittivities, and pydefect 0.10.1 for the correction", "known_error": "Twenty donors' levels were 0.13 eV from measured ones on average, but the eight deeper than 0.1 eV were 0.3 off and the worst 1.2; those tests had no larger supercell and no relaxation in the hybrid."}, "notes": ["Only the nearest neighbours are listed, so longer bonds may be left out. An element's sites are numbered in the order in which the structure lists them.", "The remaining notes are on the crystal's structure and ground state.", "The gap in r²SCAN is typically 20 to 30% too narrow, by our tests."], "caution": "Some of these results are doubtful; see the notes after them.", "structure": {"cell": {"a": 6.752, "b": 8.037, "c": 9.721, "alpha": 85.1, "beta": 72.56, "gamma": 74.36}, "sites": [["Sr", "2i", 0.0587, 0.0521, 0.1889], ["Sr", "2i", 0.1855, 0.5684, 0.177], ["Sr", "2i", 0.3132, 0.2148, 0.4605], ["Ga", "2i", 0.2511, 0.7496, 0.4434], ["Ga", "2i", 0.3355, 0.5515, 0.7336], ["Ga", "2i", 0.3906, 0.1709, 0.8006], ["Ga", "2i", 0.4388, 0.8055, 0.919], ["O", "2i", 0.0195, 0.8168, 0.3761], ["O", "2i", 0.206, 0.3734, 0.7632], ["O", "2i", 0.2171, 0.7409, 0.6383], ["O", "2i", 0.2425, 0.0155, 0.8984], ["O", "2i", 0.292, 0.2423, 0.2027], ["O", "2i", 0.3016, 0.6359, 0.9123], ["O", "2i", 0.377, 0.5223, 0.371], ["O", "2i", 0.4104, 0.801, 0.1143], ["O", "2i", 0.4368, 0.8973, 0.3849]], "relaxed_in": "r²SCAN", "starting_structure": "a calculated one from the Materials Project"}, "values": {"host_band_gap_eV": 4.69, "stable_charges": [1, 0], "transition_levels": [{"charges": "+1/0", "above_valence_band_eV": 4.63, "below_conduction_band_eV": 0.06, "kind": "shallow donor"}]}, "ground_state": {"method": "r²SCAN", "program": "our DFT code", "energy_above_hull_meV_per_atom": 0, "magnetic_order": "none"}, "notes_on_the_results": {"notes": ["Charges from +1 to −1 were calculated, in a supercell of 96 atoms whose images lie 11.8 Å apart. There, at one mean-value k-point, away from Γ, VASP relaxed 47 defect structures with PBEsol, and then, with r²SCAN, the best at each charge that the defect held. A relaxation stops, often at its first step in the second functional, once it is predicted to gain under 4 meV more in the first or 8 meV in the second, and that gain is counted. One that runs out of steps may have up to 50 meV left. The size correction (after Kumagai and Oba) uses a static permittivity of 8.3 to 10.1 by axis. Each of three sites of Ga had its own search through the charges. The numbers here are for the site Ga1, on which the defect costs least in r²SCAN, to within 0.05 eV, at a charge of +1. Of the four sites that Ga has, only three were calculated.", "VASP then relaxed the perfect cell and three of the defect's structures in HSE06, on the same lattice. The perfect cell's atoms moved by up to 0.03 Å, which gained 0.06 eV, and the defect's structures were given the same moves beforehand. The valence-band top is the perfect cell's highest level, moved by r²SCAN's step from its k-point to the true top. The gap of 4.69 eV is HSE06's by our DFT code on r²SCAN's structure, plus the 0.05 eV by which relaxing widened it at the cell's k-point.", "With r²SCAN, VASP also relaxed the states that are stable or nearly so in a larger supercell, of 256 atoms whose images lie 15.7 Å apart, and corrected them likewise. That changed their energies by +0.01 eV at +1. HSE06 wasn't run in that cell, and its energies at those charges are given the same changes.", "As the Fermi level rises through the gap, the defect's charge goes from +1 to 0. (+1/0) is shallow: no deeper state of its electron was found, and a hydrogen-like model with a calculated band mass of 0.38 free-electron masses binds it by roughly 0.06 eV. No negative state was found to be stable in the gap.", "Counting from the valence-band top, the study from r²SCAN's energies, in HSE06's gap of 4.64 eV on r²SCAN's structure, has (+1/0) shallow, about 0.06 eV from the conduction-band bottom by a hydrogen-like model.", "At a charge of +1, it has 4 O at 1.61 to 1.67 Å, where Ga had 4 O at 1.80 to 1.89 Å.", "In HSE06 some of the charge is in a band at a charge of 0, so that state is left out.", "The defect's own relaxation in HSE06 gained 0.01 eV at +1 and 0.03 eV at −1.", "The levels on the other sites are only for information, and are from r²SCAN's energies in the first supercell, counted from HSE06's valence-band top. On Ga2 it costs 0.09 eV more in mid-gap, and has (+1/0) shallow, about 0.06 eV from the conduction-band bottom by a hydrogen-like model. On Ga3 it costs 0.24 eV more in mid-gap, and has (+1/0) shallow, about 0.06 eV from the conduction-band bottom by a hydrogen-like model.", "These further numbers aren't settled. A state at a charge of 0 isn't counted, since some of the charge is in a band. If it is counted, then by HSE06's own states, at +1, 0 and −1, (+1/0) lies 0.09 eV inside the conduction band. The energy of so spread an electron depends on the cell. At its one k-point, the perfect crystal's lowest empty level lies 0.40 eV above the conduction-band bottom, and the electron gains up to 0.09 eV by exchange with itself.", "A shallow level's depth isn't the hybrid's own, since the model takes its mass and permittivity from the study in r²SCAN. HSE06 often makes so wide a gap too narrow, by a few tenths of an eV or, in the widest, by over 2 eV, so levels may lie further from one edge or both than is given, and one just inside the true gap may be missed."]}, "run_times": {"this_property": ["Our DFT code, r²SCAN single point (32 atoms, 24 k-points): 13 s on 4 vCPUs (Intel Xeon 6975P-C).", "Our DFT code, HSE06 single point with band energies (32 atoms, 12 k-points, bands at 7 k-points): 5.2 min on 16 vCPUs (AMD EPYC).", "Our DFT code, r²SCAN single point with band energies (32 atoms, 60 k-points, bands at 4 k-points): 36 s on 4 vCPUs (AMD EPYC 9R45).", "Our DFT code, r²SCAN DFPT Γ-point phonons, permittivity and Born charges with their ground state (32 atoms, 24 k-points, further k-points of its own for the field's response): 2.4 min on 16 vCPUs (AMD EPYC).", "pydefect, finite-size charge corrections, 52 runs: 2 to 4 s each on 4 vCPUs, summing to 2.0 min.", "Its runs, timed or not, include those on the perfect crystal, and the semilocal search for the defect's structures."]}}